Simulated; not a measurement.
{"formula": "Ca2CuCoN2", "space_group": "Pmmm", "property": "refractive index and optical absorption", "method": {"name": "r²SCAN by independent particles, moved to HSE06's gap, without excitons, local fields, phonons or spin–orbit coupling", "program": "dft", "known_error": "We have no test on magnets, and in our tests on 54 other crystals with direct gaps over 1.2 eV, it missed the refractive index measured below the gap by 3% on average."}, "notes": ["HSE06 can open a false gap in a magnetic chalcogenide, pnictide or intermetallic compound of V, Cr, Fe, Co or Ni that is really a metal, or make a real gap far too wide: in one of our tests three times the measured one.", "The onsets share the error of HSE06's gap. In our tests on 44 magnetic insulators of 3d metals, HSE06 missed the measured gap, mostly an edge of absorption, by 0.7 eV on average, and was usually too wide.", "The remaining notes are on the crystal's structure and ground state.", "r²SCAN can choose the wrong magnetic order, or give one to a crystal that really has none."], "caution": "Some of these results are doubtful; see the notes after them.", "structure": {"cell": {"a": 3.539, "b": 3.694, "c": 6.899}, "sites": [["Ca", "2q", 0, 0, 0.248], ["Cu", "1f", 0.5, 0.5, 0], ["Co", "1h", 0.5, 0.5, 0.5], ["N", "1b", 0.5, 0, 0], ["N", "1g", 0, 0.5, 0.5]], "relaxed_in": "r²SCAN", "starting_structure": "a calculated one, made by putting other elements into a structure from the Materials Project or the Crystallography Open Database and relaxing it with the learned potential PET-OMat"}, "values": {"refractive_index_at_long_wavelengths": 3.22, "electronic_permittivity": 10.4, "refractive_index_at_589_nm": 2.93, "refractive_index_at_589_nm_by_polarisation": {"along a": 3.77, "along b": 2.25, "along c": 2.78}, "birefringence_at_long_wavelengths": 0.52, "birefringence_at_589_nm": 1.523, "abbe_number": null, "onset_of_direct_absorption_at_1_per_μm_eV": 1.26, "onset_above_band_gap_eV": 0.0, "onset_of_direct_absorption_at_10_per_μm_eV": 1.49, "direct_absorption_at_589_nm_per_μm": 25, "efficiency_of_an_ideal_solar_cell_0.5_μm_thick_by_direct_absorption_percent": 32.6}, "ground_state": {"method": "r²SCAN", "program": "dft", "energy_above_hull_meV_per_atom": 6, "magnetic_order": "antiferromagnetic"}, "notes_on_the_results": {"notes": ["Every transition is moved up by 0.68 eV, which makes the least direct gap 1.26 eV, as in HSE06. That is also its band gap.", "The transition across r²SCAN's least direct gap is weak: its Kane energy 2|p|²/m is 0.76 eV, as a mean over polarisations (0.00 along a, 2.3 along b and 0.00 along c). The first transition at that point whose mean Kane energy is 1 eV or more lies 0.18 eV higher.", "Some polarisation reaches 1 per μm at 1.26 eV, and at 1.42 eV all of them do, a spread of 0.16 eV. By axis, it is first reached at 1.42 eV along a, 1.26 eV along b and 1.37 eV along c.", "Up to 8 eV, the mean ε₂, smoothed, has peaks of 11 at 1.7 eV and 14 at 2.9 eV.", "Light of 589 nm lies above the direct gap, so the index there is the real part of a complex one, which we haven't tested and which can change fast with the wavelength. The mean index rises by 0.1680 from 656 to 486 nm, for an Abbe number of 11.5, which doesn't count, since the crystal absorbs at or near those wavelengths.", "The mean indices, the absorption, its onsets and the efficiency are from n and k averaged over the three principal polarisations, whose permittivities are the eigenvalues of the complex tensor. The electronic permittivity is the mean of those eigenvalues in the static limit, and so needn't be the mean index squared. At 589 nm the three polarisations have indices of 2.25, 2.78 and 3.77, and coefficients 4πk/λ of 42, 24 and 9.7 per μm. Where the polarisations differ much, a real film or powder can be far from their mean, depending on its grains' size and orientation.", "Sunlight (AM1.5G) offers 37.1 mA/cm² above the band gap of 1.26 eV, of which a film 500 nm thick on a mirror, with no reflection at its front, absorbs 36.7. With only the radiative loss of a perfect absorber with that gap, a film's efficiency would be 32.6%. That is as uncertain as the absorption near the edge.", "The shift exceeds the gap that it corrects, so the strength of the absorption near the edge is uncertain. Where that absorption is strong, the index is uncertain too, even at long wavelengths. In a magnet one shift for all transitions is crude, and those within an ion's own shell, which colour many such crystals, are missing.", "The remaining notes are on the crystal's structure and ground state.", "Without a U, the gap in r²SCAN of a compound with moments on an open d shell can be several times too narrow."]}, "run_times": {"this_property": ["HSE06 single point with band energies (12 atoms, 45 k-points, bands at 5 k-points, spin-polarised): 46 s on 16 vCPUs (AMD EPYC).", "r²SCAN single point with independent-particle optics, 2 runs (12 atoms, 243 k-points, spin-polarised): 23 s (1 k-point for the optics, 47 empty bands) and 5.6 min (69 empty bands) on 16 vCPUs (AMD EPYC).", "Together these used 1.8 vCPU-hours."]}}